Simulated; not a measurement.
{"formula": "RbZn(HSeO3)2Br", "space_group": "P2/c", "property": "dielectric response", "method": {"name": "r²SCAN perturbation theory, at 0 K", "program": "dft"}, "notes": ["Harmonic stretches of bonds to H lie several per cent above the real ones.", "Any group that turns in the real crystal, and would add to the static permittivity, is held here in one orientation.", "The indices and the reflectance, at normal incidence, hold well below the gap and above the vibrations, and the polarisability is by Clausius and Mossotti's relation. A single permittivity is a mean over directions, and the single index and the reflectance follow from the mean electronic permittivity. The principal indices are listed lowest first, and the birefringence is their spread.", "Tensors have x along a and y in the plane of a and b, and a Born tensor is that of the atom at its site's listed position, with a row for each direction of the field. An element's sites are numbered in the structure's order.", "The listed frequencies are harmonic, at Γ and transverse, with each degenerate set given once. Stability away from Γ wasn't calculated.", "The remaining notes are on the crystal's structure and ground state.", "The gap in r²SCAN is typically 20 to 30% too narrow, by our tests."], "values": {"static_permittivity": 6.38, "electronic_permittivity": 2.91, "ionic_permittivity": 3.47, "refractive_index": 1.71, "principal_refractive_indices": [1.677, 1.682, 1.756], "birefringence": 0.079, "reflectance_below_the_gap": 0.068, "electronic_polarisability_Å3_per_formula_unit": 19.7, "static_permittivity_tensor": [[7.09, 0, -0.72], [0, 4.91, 0], [-0.72, 0, 7.14]], "electronic_permittivity_tensor": [[2.89, 0, -0.11], [0, 2.81, 0], [-0.11, 0, 3.02]], "born_charges_e": [{"site": "Rb", "mean": 1.29, "tensor": [[1.28, 0, -0.05], [0, 1.4, 0], [-0.04, 0, 1.19]]}, {"site": "Zn", "mean": 2.34, "tensor": [[2.0, 0, -0.26], [0, 2.11, 0], [-0.06, 0, 2.9]]}, {"site": "H", "mean": 0.66, "tensor": [[1.06, 0.9, 0.14], [0.39, 0.59, 0.09], [0, 0.03, 0.33]]}, {"site": "Se", "mean": 2.64, "tensor": [[2.9, 0.84, -0.28], [0.38, 2.01, 0.2], [-0.35, 0.12, 3.02]]}, {"site": "Br", "mean": -1.11, "tensor": [[-0.89, 0, 0.15], [0, -1.48, 0], [0.15, 0, -0.95]]}, {"site": "O1", "mean": -1.31, "tensor": [[-2.13, 0.26, -0.48], [-0.31, -0.89, -0.2], [-0.36, -0.12, -0.9]]}, {"site": "O2", "mean": -1.68, "tensor": [[-1.54, 0.39, 0.07], [0.14, -1.34, -0.43], [0.37, -0.88, -2.16]]}, {"site": "O3", "mean": -1.57, "tensor": [[-1.48, 0.7, 0.63], [0.05, -1.39, -0.3], [0.31, -0.67, -1.85]]}], "infrared_active_frequencies_cm-1": [58, 59, 68, 70, 83, 85, 96, 109, 128, 139, 144, 161, 180, 186, 196, 208, 245, 252, 341, 341, 428, 428, 447, 460, 638, 644, 712, 755, 760, 798, 814, 832, 1214, 1215, 3137, 3137], "permittivity_that_each_adds": [0.43, 0.0, 0.04, 0.06, 0.08, 0.23, 0.28, 0.07, 0.01, 0.02, 0.48, 0.01, 0.15, 0.07, 0.51, 0.05, 0.27, 0.0, 0.01, 0.02, 0.02, 0.05, 0.0, 0.15, 0.08, 0.03, 0.19, 0.01, 0.07, 0.03, 0.0, 0.0, 0.01, 0.0, 0.01, 0.03], "other_optical_frequencies_cm-1": [52, 58, 59, 66, 80, 81, 92, 96, 102, 102, 121, 132, 138, 151, 172, 183, 186, 205, 229, 259, 263, 344, 350, 385, 399, 472, 472, 640, 650, 702, 733, 769, 773, 789, 806, 1232, 1234, 3104, 3105], "highest_polar_longitudinal_frequency_cm-1": 3188}, "structure": {"cell": {"a": 6.489, "b": 6.264, "c": 10.732, "beta": 103.35}, "sites": [["Rb", "2e", 0, 0.167, 0.25], ["Zn", "2f", 0.5, 0.5521, 0.25], ["H", "4g", 0.0667, 0.3421, 0.59], ["Se", "4g", 0.295, 0.3157, 0.9869], ["Br", "2f", 0.5, 0.9436, 0.25], ["O", "4g", 0.035, 0.2203, 0.9239], ["O", "4g", 0.2464, 0.4534, 0.1145], ["O", "4g", 0.3133, 0.4879, 0.3827]], "relaxed_in": "r²SCAN", "starting_structure": "a calculated one from the Materials Project"}, "ground_state": {"method": "r²SCAN", "program": "dft", "energy_above_hull_meV_per_atom": 0, "magnetic_order": "none"}, "notes_on_the_results": {"notes": ["Of the 3.47 that the ions add to the mean permittivity, 0.51 comes from the vibration at 196 cm⁻¹ (kinetic energy 58% Zn, 30% O and 11% Se), 0.48 from that at 144 cm⁻¹ (73% O and 22% Se) and 0.43 from that at 58 cm⁻¹ (42% Rb, 39% Br and 12% Se). The polar vibrations' mean frequency, weighted by what each adds and taken over inverse squares, is 111 cm⁻¹.", "The lowest optical vibration's kinetic energy is 54% Br and 34% Rb, and the highest one's 94% H.", "The structure's symmetry forbids piezoelectricity."], "on_the_method": {"known_error": "In our tests against measurements, in r²SCAN, electronic permittivities of main-group and closed-shell compounds were typically 4% too high (65 crystals), and static ones under 20 were 4% off (85, mostly measured at room temperature), but no tested crystal was molecular or hydrogen-bonded."}}, "run_times": {"this_property": ["r²SCAN DFPT Γ-point phonons, permittivity and Born charges with their ground state (26 atoms, 24 k-points, further k-points of its own for the field's response): 49 s on 16 vCPUs (Intel Xeon)."]}}